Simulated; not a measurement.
{"formula": "Pd3PtAl3Ge", "space_group": "R3", "property": "plasma frequency and Fermi velocity", "method": {"name": "r²SCAN", "program": "The DFT code and BoltzTraP2 26.3.1", "known_error": "In our tests on 28 metals, its plasma frequencies missed the measured ones by 13% in the median and were mostly too high, most of all in the magnets Fe and FeSn, at 1.7 and 2.6 times the measured."}, "notes": ["BoltzTraP2 interpolated the bands from 342 irreducible k-points. The sums over the Fermi surface are at 300 K, without spin–orbit coupling. The plasma frequency is Drude's, unscreened. All electrons are taken to have one mean free path λ, which isn't calculated. Correlations that make electrons heavier are left out."], "structure": {"cell": {"a": 6.936, "c": 8.406}, "sites": [["Pd", "9b", 0.0337, 0.77, 0], ["Pt", "3a", 0, 0, 0.5327], ["Al", "9b", 0.1087, 0.4005, 0.4328], ["Ge", "3a", 0, 0, 0.2269]], "relaxed_in": "r²SCAN", "starting_structure": "a calculated one, made by putting other elements into a structure from the Materials Project or the Crystallography Open Database and relaxing it with the learned potential PET-OMat"}, "values": {"plasma_frequency_eV": 4.38, "rms_fermi_velocity_1e5_m_per_s": 7.05, "resistivity_times_mean_free_path_1e-16_ohm_m2": 19.2, "lowest_plasma_frequency_eV": 4.28, "highest_plasma_frequency_eV": 4.58, "resistivity_times_mean_free_path_along_best_axis_1e-16_ohm_m2": 17.5, "resistivity_times_mean_free_path_along_worst_axis_1e-16_ohm_m2": 20.2}, "ground_state": {"method": "r²SCAN", "program": "dft", "energy_above_hull_meV_per_atom": 38, "magnetic_order": "none"}, "notes_on_the_results": {"notes": ["The plasma frequency is 4.28 eV in the ab plane and 4.58 along c, with a root mean square of 4.38. On their own k-mesh, these sums have 0.22 states per eV and atom at the Fermi level.", "The resistivity times λ is 20.2 × 10⁻¹⁶ Ω m² in the ab plane and 17.5 along c, with a harmonic mean of 19.2."]}, "run_times": {"this_property": ["r²SCAN single point with band energies (8 atoms, 432 k-points, bands at 120 k-points): 21 s on 4 vCPUs (AMD EPYC).", "r²SCAN single point with band energies, 2 runs (8 atoms, 432 k-points): 15 s (bands at 342 k-points) and 15 s (bands at 320 k-points) on 16 vCPUs (AMD EPYC).", "BoltzTraP2, band interpolation and Boltzmann transport, 2 runs (8 atoms, 2 bands): 5 s (120 irreducible k-points) and 6 s (342 irreducible k-points) on 4 vCPUs (AMD EPYC).", "Together these used 10 vCPU-minutes."]}}